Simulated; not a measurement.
{"series": "A molecule breaks one of a surface atom's bonds (the proton's relay: none; the surface: Si(111), with one H on each top Si atom; the site: 1; the bond: to *Si (a back bond); the atom's end groups: (OH)₃; the atom's bonds to the solid: 1; the earlier steps: 2 × H₂O)", "what_changes": "the etchant", "about": "These values are gathered from the members' own records, and the series may have further members that aren't given here. A pair of members is compared in the methods that have both. The methods disagree on it if two put it in opposite orders, each by more than any stated margin, and it's otherwise too close to tell if one is within that margin. Signs are counted likewise. A percentage is null where the mean size is within the margin. Agreement between methods doesn't show that they're right.", "quantities": [{"quantity": "the reaction energy, in eV", "methods_and_checks": [{"for": ["H₂O"], "about": "Plane-wave PAW DFT on slabs in VASP 6.6.1, with no zero-point terms. A learned potential proposed the structures, r²SCAN+rVV10 converged them, and any other method is a single point on those. Where 17 saddles from the same search were set against experiments, mostly for small molecules on silicon and metals, r²SCAN+rVV10's energy from the gas was off by 0.38 eV on average (70% of their mean size), and too low in 16. Against seven measured activation energies of eliminations from silanes, halodisilanes and germanes in the gas, r²SCAN+rVV10 with zero-point terms was off by 0.18 eV on average (8%), and missed our mark on the changes between like reactions (0.28 eV off, or about 100% of their mean size). On those molecules ωB97M-V (7%) and CCSD(T) (5%) met our marks. The highest step of one atom's removal didn't predict the measured activation energies of eight whole etches of Si and SiO₂, and missed our mark. Three of those, all by halogens or their atoms, had a stage for which no path to a stable product was found, and the other five were off by 0.8 eV on average (about 80%). These checks, and any counts of repeated searches, are from calculations in our DFT code, another code. The quickest 26 of 28 steps that were searched afresh in both codes had the same sort of outcome, though in one a search found only a part of the path. Their r²SCAN+rVV10 barriers and other energies differed by a mean 0.018 eV (under 2%), and by at most 0.05 eV but for two reaction energies (0.13 and 0.28 eV), whose searches probably found different products. The other 2 weren't compared. RPBE has no dispersion term, so can put a state that dispersion binds, as it does a large adsorbed molecule, far too high. The methods' agreement is therefore also counted without it. A value “on a cluster” is a hybrid's on the slab, corrected to the named method on a cluster that is cut from it, and so isn't independent of that hybrid's."}, {"for": ["H₂O₂"], "about": "Plane-wave PAW DFT on slabs in VASP 6.6.1, with no zero-point terms. A learned potential proposed the structures, r²SCAN+rVV10 converged them, and any other method is a single point on those. Where 17 saddles from the same search were set against experiments, mostly for small molecules on silicon and metals, r²SCAN+rVV10's energy from the gas was off by 0.38 eV on average (70% of their mean size), and too low in 16. Against seven measured activation energies of eliminations from silanes, halodisilanes and germanes in the gas, r²SCAN+rVV10 with zero-point terms was off by 0.18 eV on average (8%), and missed our mark on the changes between like reactions (0.28 eV off, or about 100% of their mean size). On those molecules ωB97M-V (7%) and CCSD(T) (5%) met our marks. The highest step of one atom's removal didn't predict the measured activation energies of eight whole etches of Si and SiO₂, and missed our mark. Three of those, all by halogens or their atoms, had a stage for which no path to a stable product was found, and the other five were off by 0.8 eV on average (about 80%). These checks, and any counts of repeated searches, are from calculations in our DFT code, another code. The quickest 26 of 28 steps that were searched afresh in both codes had the same sort of outcome, though in one a search found only a part of the path. Their r²SCAN+rVV10 barriers and other energies differed by a mean 0.018 eV (under 2%), and by at most 0.05 eV but for two reaction energies (0.13 and 0.28 eV), whose searches probably found different products. The other 2 weren't compared. RPBE has no dispersion term, so can put a state that dispersion binds, as it does a large adsorbed molecule, far too high. The methods' agreement is therefore also counted without it."}], "members": [{"member": "H₂O", "note": "Earlier steps left its group in a pit, and the value includes the relief of any strain there.", "r²SCAN+rVV10": -1.39, "CCSD(T) on a cluster": -1.44, "HSE06-D3(BJ)": -1.22, "rev-vdW-DF2": -1.2, "RPBE": -1.84, "ωB97M-V on a cluster": -1.45}, {"member": "H₂O₂", "note": "Its own record lists a doubt. A search for the etchant's first reaction there has a record of its own. Earlier steps left its group in a pit, and the value includes the relief of any strain there.", "r²SCAN+rVV10": -5.25, "HSE06-D3(BJ)": -5.0, "rev-vdW-DF2": -4.86, "RPBE": -5.26}], "agreement": {"margin": 0.03, "all methods but CCSD(T) on a cluster and RPBE and ωB97M-V on a cluster": {"on_each_member's_sign": {"agree": 2, "disagree": 0}, "on_each_pair's_order": {"agree": 1, "disagree": 0}}, "all methods": {"on_each_member's_sign": {"agree": 2, "disagree": 0}, "on_each_pair's_order": {"agree": 1, "disagree": 0}}, "HSE06-D3(BJ) against r²SCAN+rVV10": {"on_each_member's_sign": {"agree": 2, "disagree": 0}, "on_each_pair's_order": {"agree": 1, "disagree": 0}, "mean_difference": 0.21, "mean_absolute_difference_as_percent_of_the_mean_size": 6.3, "mean_absolute_difference_in_changes_between_members_as_percent_of_their_mean_size": 2.1}, "rev-vdW-DF2 against r²SCAN+rVV10": {"on_each_member's_sign": {"agree": 2, "disagree": 0}, "on_each_pair's_order": {"agree": 1, "disagree": 0}, "mean_difference": 0.29, "mean_absolute_difference_as_percent_of_the_mean_size": 8.7, "mean_absolute_difference_in_changes_between_members_as_percent_of_their_mean_size": 5.2}, "RPBE against r²SCAN+rVV10": {"on_each_member's_sign": {"agree": 2, "disagree": 0}, "on_each_pair's_order": {"agree": 1, "disagree": 0}, "mean_difference": -0.23, "mean_absolute_difference_as_percent_of_the_mean_size": 6.9, "mean_absolute_difference_in_changes_between_members_as_percent_of_their_mean_size": 11.4}}}]}